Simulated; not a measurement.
{"formula": "CaGeSe2", "space_group": "Pm", "property": "orbital make-up of the electronic states", "method": {"name": "r²SCAN+rVV10, with Löwdin's projections of the states", "program": "our DFT code", "known_error": "In our tests on 61 crystals, our DFT code and VASP agreed within 0.05 eV on a centre and 1 point on a share nine times in ten, but another choice of orbitals often changes a share by 10 to 60% of itself, and typically moves a centre by 0.1 eV, or by 0.3 for an early metal's d and 0.7 for a metal's p."}, "notes": ["Our DFT code projects the states on free atoms' orbitals, made orthogonal by Löwdin's method, and our own script averages over energy, so counts and shares are approximate.", "A shell's centre is the mean energy of the middle 80% of its filled states, over all its element's atoms, and its marks are the means around their 10% and 90% points. Its count includes its share of the bonds, so a formally empty shell has one too.", "Energies are from the valence-band top, and states are counted down to −17 eV. A shell may have gaps between its marks, so its centre is a mean and needn't be a level. Weight in a distant band can pull a mark far out, and the centre too.", "The shares of the highest filled and the lowest empty state are means over any states that are degenerate with them. Those within 0.3 eV can differ, since a flatter band nearby can outweigh that state.", "The rest of the states lies in shells that aren't named, such as most elements' outer s, or in no orbital, as between the atoms. Most metals' empty p shells aren't projected on, so their neighbours' counts and shares take in part of that weight.", "The empty d shell of Ca is projected on for the shares, and not for the counts.", "The d shell of Ca is wide enough to take in part of the neighbours' states, so its weight in the filled states can be too high.", "These states are calculated without spin–orbit coupling, which would split Se 4p."], "caution": "The crystal's structure or ground state is in some doubt; see the notes after the results.", "structure": {"cell": {"a": 4.203, "b": 4.056, "c": 5.879, "beta": 91.19}, "sites": [["Ca", "1a", 0, 0, 0], ["Ge", "1b", 0.4433, 0.5, 0.5369], ["Se", "1a", 0.0406, 0, 0.5036], ["Se", "1b", 0.4957, 0.5, 0.9758]], "relaxed_in": "r²SCAN+rVV10", "starting_structure": "a calculated one from the Alexandria database"}, "values": {"filled_shells": {"Ge 4s": {"electrons_per_atom": 1.9, "centre_eV": -6.94, "lower_mark_eV": -10.9, "upper_mark_eV": -1.0}, "Ge 4p": {"electrons_per_atom": 2.0, "centre_eV": null, "lower_mark_eV": null, "upper_mark_eV": -1.1}, "Se 4p": {"electrons_per_atom": 4.9, "centre_eV": -2.85, "lower_mark_eV": -5.1, "upper_mark_eV": -1.4}}, "shares_within_0.3_eV_of_the_valence_band_top_percent": {"Se 4p": 52, "Ge 4s": 28, "Ge 4p": 10, "Ca 3d": 7, "the rest": 3}, "shares_within_0.3_eV_of_the_conduction_band_bottom_percent": {"Ge 4p": 73, "Se 4p": 7, "Ge 4s": 2, "Ca 3d": 2, "the rest": 16}, "shares_of_the_highest_filled_state_percent": {"Se 4p": 46, "Ge 4s": 34, "Ca 3d": 12, "Ge 4p": 6, "the rest": 3}, "shares_of_the_lowest_empty_state_percent": {"Ge 4p": 78, "Se 4p": 4, "Ca 3d": 1, "Ge 4s": 1, "the rest": 16}}, "ground_state": {"method": "r²SCAN+rVV10", "program": "our DFT code", "energy_above_hull_meV_per_atom": 37, "magnetic_order": "none"}, "notes_on_the_results": {"notes": ["Part of Ge 4p lies far down, among the s bands, which pull its lower mark down to −11.7 eV, and can pull its centre too, which comes out at −3.98 eV, so neither is given as a value.", "The remaining notes are on the crystal's structure and ground state.", "At its size, the gap in r²SCAN+rVV10 is typically 20 to 40% too narrow, by our tests, and can be under half the real one."]}, "run_times": {"this_property": ["Our DFT code, r²SCAN+rVV10 single point with density of states, 2 runs (4 atoms, 180 k-points, 1,820-point k-mesh for the density of states): 14 to 18 s each on 16 vCPUs (AMD EPYC).", "Of these, the runs added for the analysis of the shells (methods run: r²SCAN+rVV10) used 3.7 vCPU-minutes.", "Of these, the runs added for the analysis of the band edges (methods run: r²SCAN+rVV10) used 4.8 vCPU-minutes.", "A calculation may also rest on runs that weren't added for it."]}}